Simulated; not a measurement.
{"formula": "AgAlGeO4", "space_group": "I-4", "property": "effective masses", "method": {"name": "r²SCAN without spin–orbit coupling or phonons, as the bare bands' conductivity masses, averaged over each edge's carriers at 300 K", "program": "The DFT code and BoltzTraP2 26.3.1", "known_error": "We have no test on bands as narrow as its holes', whose masses depend strongly on the functional, and whose real carriers often hop as small polarons, while in our tests the electrons' masses of 12 semiconductors were 8% off HSE06's."}, "notes": ["A carrier's mass is the harmonic mean over directions.", "The distance to the next band is the least at one k-point, among the states within 0.1 eV of the edge.", "Coordinates of k are in the reciprocal axes of the conventional cell.", "The remaining notes are on the crystal's structure and ground state.", "r²SCAN puts Cu's and Ag's filled d levels too high, so such a compound's gap is typically 0.8 to 1.5 eV too narrow, and can close."], "caution": "Some of these results are doubtful; see the notes after them.", "structure": {"cell": {"a": 5.059, "c": 7.82}, "sites": [["Ag", "2a", 0, 0, 0], ["Al", "2b", 0, 0, 0.5], ["Ge", "2c", 0, 0.5, 0.25], ["O", "8g", 0.1417, 0.2533, 0.3764]], "relaxed_in": "r²SCAN", "starting_structure": "a calculated one from the Alexandria database"}, "values": {"electron_mass_mₑ": 0.41, "electron_masses_by_direction_mₑ": {"in the ab plane": 0.41, "along c": 0.42}, "electron_density_of_states_mass_mₑ": 0.41, "effective_density_of_conduction_states_at_300_K_per_cm3": 6.5e+18, "conduction_bottom_at": "Γ", "distance_to_the_next_conduction_band_eV": 4.73, "hole_mass_mₑ": 4.5, "hole_masses_by_direction_mₑ": {"in the ab plane": 3.3, "along c": 17}, "hole_density_of_states_mass_mₑ": 15, "effective_density_of_valence_states_at_300_K_per_cm3": 1.4e+21, "valence_top_at": "near k = (0.05, 0.63, 0.03)", "distance_to_the_next_valence_band_eV": 0.6}, "ground_state": {"method": "r²SCAN", "program": "dft", "energy_above_hull_meV_per_atom": 63, "magnetic_order": "none"}, "notes_on_the_results": {"notes": ["HSE06 puts the valence top at zone-boundary point k = (0.5, 0, 0.5), so the holes' masses may differ from these."]}, "run_times": {"this_property": ["r²SCAN single point with band energies, 7 runs (7 atoms, 5×5×5 k-mesh): from 7 s (bands at 1 k-point) to 26 s (bands at 320 k-points) on 4 vCPUs (AMD EPYC), summing to 1.8 min.", "BoltzTraP2, band interpolation and Boltzmann transport (7 atoms, 2 bands, 423 irreducible k-points): 25 s on 4 vCPUs (AMD EPYC).", "Together these used 8.7 vCPU-minutes."]}}